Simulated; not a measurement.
{"formula": "NbSBr", "space_group": "F-43m", "property": "effective masses", "method": {"name": "r²SCAN without spin–orbit coupling or phonons, as the bare bands' conductivity masses, averaged over each edge's carriers at 300 K", "program": "The DFT code and BoltzTraP2 26.3.1"}, "notes": ["The distance to the next band is the least at one k-point, among the states within 0.1 eV of the edge.", "The masses are averaged over magnetic domains.", "A density-of-states mass is that of one band with both spins which would hold as many carriers.", "The moments are held in their order, which a real crystal may have lost at 300 K. Another order, even of nearly the same energy, can halve or double a heavy mass.", "The remaining notes are on the crystal's structure and ground state.", "r²SCAN can choose the wrong magnetic order, or give one to a crystal that really has none."], "caution": "Some of these results are doubtful; see the notes after them.", "structure": {"cell": {"a": 10.337}, "sites": [["Nb", "16e", 0.1005, 0.1005, 0.1005], ["S", "16e", 0.8711, 0.8711, 0.8711], ["Br", "16e", 0.3717, 0.3717, 0.3717]], "relaxed_in": "r²SCAN", "starting_structure": "a calculated one from the Materials Project"}, "values": {"electron_mass_mₑ": 3.6, "electron_density_of_states_mass_mₑ": 3.8, "effective_density_of_conduction_states_at_300_K_per_cm3": 1.8e+20, "conduction_bottom_at": "X", "distance_to_the_next_conduction_band_of_its_spin_eV": 0.17, "distance_to_the_conduction_bottom_of_the_other_spin_eV": 0.22, "hole_mass_mₑ": 8.6, "hole_density_of_states_mass_mₑ": 10, "effective_density_of_valence_states_at_300_K_per_cm3": 8.5e+20, "valence_top_at": "X", "distance_to_the_next_valence_band_of_its_spin_eV": 0.03, "distance_to_the_valence_top_of_the_other_spin_eV": 0.36}, "ground_state": {"method": "r²SCAN", "program": "dft", "energy_above_hull_meV_per_atom": 14, "magnetic_order": "ferromagnetic", "kind_of_order_is_decided_in_this_method": false}, "notes_on_the_results": {"notes": ["The gap of these bands, 0.49 eV, is well under HSE06's, 1.08, so their edges may be other states than the real ones, or have other shapes.", "The remaining notes are on the crystal's structure and ground state.", "The magnetic order is undecided, since the lowest states are too close to rank with confidence.", "A distortion to a lower symmetry strains the crystal by up to 2.2% and shifts atoms by up to 0.10 Å, which is averaged out in the structure that is given.", "Without a U, the gap in r²SCAN of a compound with moments on an open d shell can be several times too narrow."], "on_the_method": {"known_error": "We have no test on magnets or on bands as narrow as its electrons' and holes', whose masses depend strongly on the functional, and whose real carriers often hop as small polarons."}}, "run_times": {"this_property": ["r²SCAN single point with band energies, 5 runs (12 atoms, 5×5×5 k-mesh, spin-polarised): from 9 s (bands at 19 k-points) to 72 s (bands at 320 k-points) on 16 vCPUs (Intel Xeon), summing to 2.6 min.", "r²SCAN single point with band energies (12 atoms, 5×5×5 k-mesh, bands at 1 k-point, spin-polarised): 21 s on 4 vCPUs (Intel Xeon).", "BoltzTraP2, band interpolation and Boltzmann transport (12 atoms, 8 bands, 186 irreducible k-points): 4 s on 4 vCPUs (AMD EPYC).", "Together these used 44 vCPU-minutes."]}}